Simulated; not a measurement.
{"formula": "Ge2Nb2O7", "space_group": "P2_1", "property": "spin–orbit splittings at the band edges", "method": {"name": "r²SCAN with spin–orbit coupling", "program": "dft", "known_error": "In our tests on 11 semiconductors with no atom heavier than tellurium, r²SCAN's split-off energies were typically 5% under the measured ones (in Carrier and Wei, arXiv:cond-mat/0403409), while its gaps are usually too narrow, and its spin splittings have had only one test against measurement (Sakano et al., arXiv:1205.3005)."}, "notes": ["The bands, and so the gap, were made self-consistent with spin–orbit coupling, with no atom moved.", "Coordinates of k are in the reciprocal axes of the conventional cell.", "The remaining notes are on the crystal's structure and ground state.", "The gap in r²SCAN is typically 20 to 30% too narrow, by our tests."], "values": {"r²SCAN_gap_without_the_coupling_eV": 2.05, "r²SCAN_gap_with_the_coupling_eV": 2.05, "valence_top_at": "Γ", "conduction_bottom_at": "zone-boundary point k = (0, 0, 0.5)", "valence_spin_splitting_meV": 0, "valence_spin_splitting_coefficient_α_eV_Å": "under 0.05", "conduction_spin_splitting_meV": 0, "conduction_spin_splitting_coefficient_α_eV_Å": 0.06}, "structure": {"cell": {"a": 7.908, "b": 5.698, "c": 13.452, "beta": 95.82}, "sites": [["Ge", "2a", 0.0774, 0, 0.0715], ["Ge", "2a", 0.1923, 0.6102, 0.3586], ["Ge", "2a", 0.3247, 0.1286, 0.5958], ["Ge", "2a", 0.3538, 0.5101, 0.9293], ["Nb", "2a", 0.0302, 0.5525, 0.6111], ["Nb", "2a", 0.088, 0.0291, 0.8146], ["Nb", "2a", 0.4249, 0.5402, 0.1739], ["Nb", "2a", 0.4659, 0.0509, 0.3753], ["O", "2a", 0.0007, 0.2704, 0.487], ["O", "2a", 0.0365, 0.7366, 0.7253], ["O", "2a", 0.0373, 0.2161, 0.6887], ["O", "2a", 0.0429, 0.8585, 0.9389], ["O", "2a", 0.117, 0.3212, 0.8929], ["O", "2a", 0.1957, 0.5865, 0.21], ["O", "2a", 0.2236, 0.9557, 0.3818], ["O", "2a", 0.276, 0.4787, 0.6078], ["O", "2a", 0.3141, 0.9937, 0.8087], ["O", "2a", 0.3675, 0.3721, 0.0581], ["O", "2a", 0.4493, 0.2485, 0.2711], ["O", "2a", 0.4638, 0.2357, 0.4909], ["O", "2a", 0.4762, 0.8125, 0.1086], ["O", "2a", 0.4804, 0.725, 0.3167]], "relaxed_in": "r²SCAN", "starting_structure": "a calculated one from the Alexandria database"}, "ground_state": {"method": "r²SCAN", "program": "dft", "energy_above_hull_meV_per_atom": 125, "magnetic_order": "none"}, "notes_on_the_results": {"notes": ["Without the coupling, neither edge is a threefold level that lies clear of the other bands, so no split-off energy is given.", "Spins at the valence edge: the band's two branches lie within 1 meV of each other. Near Γ they have no splitting that is linear in k, or one with a coefficient under 0.05 eV Å. The fit gives about 0.005, which is too small to be resolved here.", "Spins at the conduction edge: the band's two branches lie within 1 meV of each other. Near the zone-boundary point k = (0, 0, 0.5) they part by 2αk, with a linear coefficient α of 0.06 eV Å roughly along [1 0 0], under 0.05 along [0 1 0], and next to nothing at right angles to both. The spins mix Rashba's pattern with a radial one. Their component along any one axis makes up at most 78% of their squared length, with each direction of k weighted by its splitting squared. Rashba's pattern makes up 28% of the spins' squared length, with the same weights."]}, "run_times": {"this_property": ["r²SCAN+SOC single point with band energies (44 atoms, 18 k-points, with a search for the band edges over many further k-points): 4.5 min on 16 vCPUs (AMD EPYC)."]}}